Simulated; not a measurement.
{"film": "amorphous In–Zn oxide (In:Zn = 1:2)", "defect": "one F in place of an O", "series": "F atoms in place of O in amorphous In–Zn oxide (In:Zn = 1:2), from site to site", "method": "Plane-wave PAW DFT in our DFT code, at the one k-point (¼, ¼, ¼) and at the film's own fixed lattice. r²SCAN found the structures, with the middle of a smooth cutoff at 330 eV in the searches and then at 540 eV. HSE06, DD-PBE0 and HISS are single points at those structures, at 510 eV. DD-PBE0 has 1/ε∞ = 0.249 of exact exchange, by the film's calculated ε∞, and HISS is a double range-separated hybrid. An even number of electrons was relaxed without spin, and then tested for a lower magnetic state in r²SCAN, but not in the hybrids. \"HSE06, relaxed\" is no single point, but has each structure converged again in HSE06. At each charge DFT relaxed starting structures about the site. Where a first round of those gave a form of the wanted sort, with an even number of electrons, a learned potential proposed more. The lowest form of that sort was taken, which needn't be the lowest in the cell. Where hops were searched, it then settled, step by step, into any lower minimum that it reaches with its charge kept, either over less than 0.2 eV or, if that minimum is no hop away, by a way no higher than its lowest hop. The film wasn't annealed about it. At +1 it's the ion F⁻ at the chosen O's site, or within 2.5 Å of it. At −1, r²SCAN searched for a form that traps two further electrons on metals, of which one lies within 4.2 Å of that site or of the ion. Where there is none, or the level (+1/−1) lies over the conduction edge, it's a shallow donor as far as this search shows, and any such trap is at most metastable. Its starts had the ion at or beside its site, so that form and level are for an ion that has had no time to diffuse away. Parting into a neutral vacancy and a distant ion is often lower, and is estimated apart, where both were calculated. That adds the vacancy's formation energy to that of the added ion that is its cell's lowest in r²SCAN, with no interaction or barrier. Charge 0 wasn't searched, since all three traps of one electron that we tested gave it to the band in a larger cell. A formation energy has the Fermi level at the same method's conduction edge, counts F from ½F₂ and O from ½O₂ at rest, and has Kumagai and Oba's correction for a charge's images. A level (q/q′) is the Fermi level at which those charges' lowest forms tie. Unless they say otherwise, levels are counted from the same method's conduction edge in the perfect cell, with its atoms at rest, so a positive one is in the band. The valence edge is that cell's highest filled level, and a level under it means that the holes would rather be in the band. Two charges' forms may lie at different places, and what is calculated from both then includes the energy of that move. The edges are from a 2×2×2 mesh through Γ. Electrons that spread over more than a quarter of the atoms are the band's, and give no value. Atoms' charges and spins, lengths and harmonic wavenumbers are r²SCAN's, the last with all but the defect's own atoms held. A free energy adds the ideal gases, those atoms' modes and an O₂'s spin states, less the chosen O's three modes for each O of the film that those atoms include or replace, and no other change in the film's vibrations or edges. To see whether the glass itself had relaxed, each of r²SCAN's forms was undone and relaxed, which can miss a gain. A form one hop away wasn't, and may include one. It's the end of a hop that was recorded, and others may end lower. In, Ga and Zn count as bonded to O, F or N within 2.65, 2.35 and 2.5 Å, and to Cl within 0.35 more. Two anions are bonded within 2.1 Å, or 2.3 with Cl. A metal's count of O leaves out an added O₂. Its bond to O is broken or made if it passes that length by 0.15 Å on both sides. Coordinates are in Å from the middle of the defect's anions, or from the O that has most of a lone hole, as are a form's distances to the chosen site and to other forms. The film's change leaves out any atom that is added or taken out, with its bonds.", "film's_making": "The film is modelled by 7 cubic, periodic and stoichiometric cells of 156 atoms, with no surface and no hydrogen of their own. A learned potential cooled each from a melt, at 10 K/ps from 1,900 to 700 K, at no pressure. 1 more of this film's cells was dropped for beginning to crystallise. r²SCAN relaxed the cells to zero pressure, though a cube keeps a shear stress of about 1 GPa, and aged them: it put a vacancy (neutral, and +2) or a proton at each O, or a hydride beside each metal atom, relaxed, undid that and relaxed again, and kept any form that was over 0.04 eV lower with no O–O or metal–metal bond. A wider search can still find lower ones. A sputtered or ALD film isn't made so, and its structure may differ.", "known_errors": "At 30 sites of ten such defects in three compositions, r²SCAN's search was repeated with up to twice the starts and other random shakes. Of their 55 forms, 51 kept their energy within 0.05 eV. The other four differed by 0.3 to 0.5 eV (20 to 35% of r²SCAN's mean gap), two each way, so a search can miss a lower form. The two that fell were among the five traps beside F or Cl, so the level (+1/−1) may well be too high, there by 0.15 eV. In cells four times as large, relaxed again in r²SCAN at the lower cutoff and with no new search, 55 formation energies moved by 0.13 eV, and 39 levels by 0.12 (root mean squares; both about 9% of that gap). Those of charged added O, of two holes and of two trapped electrons moved by up to 0.5. At the same structures, 16 r²SCAN levels differed in VASP by 0.04 eV, and 47 formation energies by 0.08 (root mean squares; 3 and 6% of that gap). From each method's conduction edge, 27 two-electron levels of added O, and of N, F or Cl in an O's place, lay on average 0.60 eV higher in r²SCAN than in the RPA with G₀W₀'s edge, and 0.42 higher in HSE06 (20 and 14% of G₀W₀'s gap). DD-PBE0's and HISS's differed from the RPA's by 2 and 4% of it (root mean squares).", "lab_check": "No energy or level of this defect in an amorphous film was compared with a measurement, so those and their trends with composition are unchecked. In crystals, the enthalpies of making ZnF₂ and GaF₃ from their metals' oxides and F₂, with O₂ given off, were compared with measured ones, at 298 K and with r²SCAN's harmonic modes. HSE06's were 2.5% off (0.05 eV for each F; a root mean square), within our bar of 0.2 eV, r²SCAN's and DD-PBE0's 3%, and HISS's 6%. In crystalline In₂O₃ and ZnO, r²SCAN's search found no form that traps further electrons. That agrees with measured films of In₂O₃ and (Mg,Zn)O, in which F is a shallow donor, though most of their F gives no carrier. HSE06's gap of amorphous InGaZnO₄ is 21% under measured ones, and DD-PBE0's and HISS's are 8 to 9% over.", "cell": {"atoms": "In24 Zn48 O84", "side_Å": 12.48, "film's_density_g/cm³": 6.17}, "site": "cell 5, site 111 (InZn3), an O that was chosen at random, apart from its cell's others", "that_O_in_the_perfect_film": {"its_metals_(and_how_many_O_each_has)": "Zn at 1.92 Å (4 O), Zn at 1.99 Å (4 O), Zn at 2.06 Å (4 O), In at 2.28 Å (6 O)", "Bader_charge_e": -1.29, "electron's_potential_energy_over_the_mean_at_O_eV": -0.21, "atoms_within_3.5_Å_of_it_xyz": "O 0.00 0.00 0.00; Zn -0.70 -0.15 1.78; Zn 0.68 -1.88 -0.02; Zn 1.75 0.85 -0.68; In -1.15 1.79 -0.81; O -1.57 0.18 -2.37; O 0.88 2.40 -1.45; O 2.32 1.57 1.02; O -1.05 2.70 1.16; O 2.31 -1.86 1.05; In 0.07 -0.90 -3.02; O 1.02 -2.35 -1.90; O 0.06 -1.61 2.89; O -0.75 -3.31 0.04; O -2.49 0.07 2.34; Zn 2.98 -0.14 1.76; O 3.16 -0.13 -1.50"}, "cell's_gap_eV": {"r²SCAN": 0.97, "HSE06": 2.05, "DD-PBE0": 2.73, "HISS": 2.95, "HSE06, relaxed": 2.1}, "calculated_static_permittivity_in_the_correction": 14.1, "charges": [{"charge": "+1", "starting_structures": "34", "it_is": "a fluoride ion", "its_anions": [{"atom": "F", "its_metals_(and_how_many_O_each_has)": "Zn at 1.96 Å (4 O), Zn at 2.07 Å (3 O), In at 2.44 Å (5 O)", "Bader_charge_e": -0.79}], "from_the_chosen_site_Å": 0.83, "film's_change": {"furthest_move": "O by 1.11 Å", "move_over_0.5_Å": "5 O and 2 Zn", "bonds_broken": "4 Zn–O", "bonds_made": "1 In–O and 3 Zn–O"}, "atoms_within_3.5_Å_xyz": "F 0.00 0.00 0.00; Zn 0.10 0.47 1.90; Zn 1.37 -1.54 0.04; In -0.60 2.19 -0.88; O -1.09 0.60 -2.40; O 2.13 1.38 1.01; O -0.06 -2.93 0.04; O 1.26 1.93 -1.88; In 0.78 -0.16 -2.89; O 1.60 -1.78 -1.84; O -1.76 0.61 2.40; Zn -1.88 -2.54 0.59; O 0.76 -1.10 2.93; O -0.29 3.06 1.08; Zn -2.92 0.17 -1.54; O -3.03 -1.31 -0.29; Zn 2.81 1.72 -0.78; O -2.75 1.92 -0.59; O 2.96 -1.46 1.08", "its_own_atoms'_wavenumbers_cm⁻¹": [375, 266, 194], "formation_energy_eV": {"r²SCAN": -1.57, "HSE06": -1.38, "DD-PBE0": -1.09, "HISS": -1.11, "HSE06, relaxed": -1.37}, "of_which_the_images'_correction_in_r²SCAN_eV": 0.09, "to_add_for_a_free_energy_eV": {"against": "1 bar of F₂ and 0.2 bar of O₂"}}, {"charge": "−1", "starting_structures": "35, of which 35 shared their charge with a band, or had no bond to hold it", "no_form": "r²SCAN found none here, and the hybrids weren't tried."}], "levels_from_the_conduction_edge_eV": "None was found: in r²SCAN no form kept further electrons at the defect, so there it's probably a shallow donor.", "formation_energy_of_this_site's_bare_vacancy,_before_any_settling_elsewhere,_by_charge_eV": {"+2": {"r²SCAN": 2.55, "HSE06": 2.8, "DD-PBE0": 3.41, "HISS": 3.89, "HSE06, relaxed": 2.88}, "0": {"r²SCAN": 3.32, "HSE06": 3.2, "DD-PBE0": 3.22, "HISS": 3.6, "HSE06, relaxed": 3.2}}, "energy_of_filling_it_from_½F₂,_with_electrons_at_the_conduction_edge_eV": {"from charge 0 to +1": {"r²SCAN": -4.89, "HSE06": -4.59, "DD-PBE0": -4.31, "HISS": -4.71, "HSE06, relaxed": -4.57}, "from charge +2 to +1": {"r²SCAN": -4.12, "HSE06": -4.18, "DD-PBE0": -4.5, "HISS": -5.0, "HSE06, relaxed": -4.25}}, "if_it_parts_into_that_vacancy_and_a_distant_ion": {"added_ions_compared_in_this_cell": 2, "formation_energy_of_the_lowest_at_−1_eV": {"r²SCAN": -2.85, "HSE06": -2.8, "DD-PBE0": -3.12, "HISS": -3.55, "HSE06, relaxed": -2.83}, "its_sum_with_the_neutral_vacancy's_eV": {"r²SCAN": 0.47, "HSE06": 0.4, "DD-PBE0": 0.1, "HISS": 0.05, "HSE06, relaxed": 0.37}, "level_(+1/−1)_with_that_sum,_from_the_conduction_edge_eV": {"r²SCAN": 1.02, "HSE06": 0.89, "DD-PBE0": 0.59, "HISS": 0.58, "HSE06, relaxed": 0.87}, "note": "The bare vacancy is shallow in r²SCAN, so the band may take its electrons."}, "notes": ["At charge +1, the film doesn't go back once the defect is undone, but in r²SCAN stays 0.07 eV over where it began."], "note_on_the_runs": "A run of rough relaxations has up to four, with the time of all and the steps of the longest.", "run_times": ["rough r²SCAN relaxations of a search, in our DFT code, 27 runs (156 atoms): 105 to 2,345 s each on 4 vCPUs (AMD EPYC, Intel Xeon).", "relaxations with a learned potential, and not DFT (156 atoms): 6 s on one shared H100.", "r²SCAN relaxation and single point, in our DFT code, 2 runs (156 atoms): 152 to 217 s each on 8 vCPUs (AMD EPYC).", "single points in HSE06, DD-PBE0, HISS, with the search for lower states, in our DFT code (156 atoms): 36 s on one H100.", "HSE06 relaxation and single point, in our DFT code (156 atoms): 20 s on one H100.", "r²SCAN force constants by finite differences, in our DFT code, 2 runs (156 atoms): 130 to 476 s each on 8 vCPUs (AMD EPYC, Intel Xeon).", "the molecule F₂ in each method, with its modes, in our DFT code (2 atoms): 186 s on 8 vCPUs (AMD EPYC).", "the molecule O₂ in each method, in our DFT code (2 atoms): 65 s on one H200.", "rough r²SCAN relaxations of a search, in our DFT code (156 atoms): 45 s on 8 vCPUs (AMD EPYC).", "r²SCAN relaxation and single point, in our DFT code (156 atoms): 11 s on one H200.", "single points in HSE06, DD-PBE0, HISS, with the search for lower states, in our DFT code (156 atoms): 35 s on one H200.", "HSE06 relaxation and single point, in our DFT code (156 atoms): 19 s on one H200.", "single points in r²SCAN, HSE06, DD-PBE0, HISS, with the search for lower states, in our DFT code (156 atoms): 94 s on one H200.", "single points in HSE06, with the search for lower states, in our DFT code (156 atoms): 32 s on one H200."]}